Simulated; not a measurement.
{"formula": "Mg4(CN2)N2", "space_group": "Pnma", "property": "effective masses", "method": {"name": "r²SCAN without spin–orbit coupling or phonons, as the bare bands' conductivity masses, averaged over each edge's carriers at 300 K", "program": "The DFT code and BoltzTraP2 26.3.1", "known_error": "In our tests against HSE06 with spin–orbit coupling, r²SCAN's mean masses were 8% off for the electrons of 12 semiconductors and 13% off for the holes of nine, which were mostly too light."}, "notes": ["A carrier's mass is the harmonic mean over directions.", "The distance to the next band is the least at one k-point, among the states within 0.1 eV of the edge.", "The remaining notes are on the crystal's structure and ground state.", "The gap in r²SCAN is typically 20 to 30% too narrow, by our tests."], "structure": {"cell": {"a": 10.144, "b": 3.172, "c": 12.455}, "sites": [["Mg", "4c", 0.1062, 0.25, 0.0495], ["Mg", "4c", 0.1451, 0.25, 0.6376], ["Mg", "4c", 0.3641, 0.25, 0.3405], ["Mg", "4c", 0.3834, 0.25, 0.7377], ["C", "4c", 0.1186, 0.25, 0.4255], ["N", "4c", 0.0181, 0.25, 0.3697], ["N", "4c", 0.0193, 0.25, 0.8871], ["N", "4c", 0.2216, 0.25, 0.4768], ["N", "4c", 0.2438, 0.25, 0.2022]], "relaxed_in": "r²SCAN", "starting_structure": "a calculated one from the Alexandria database"}, "values": {"electron_mass_mₑ": 0.45, "electron_masses_by_direction_mₑ": {"along b": 0.38, "along a": 0.46, "along c": 0.54}, "electron_density_of_states_mass_mₑ": 0.45, "effective_density_of_conduction_states_at_300_K_per_cm3": 7.5e+18, "conduction_bottom_at": "Γ", "distance_to_the_next_conduction_band_eV": 0.65, "hole_mass_mₑ": 1.1, "hole_masses_by_direction_mₑ": {"along b": 0.37, "along a": 21, "along c": 24}, "hole_density_of_states_mass_mₑ": 3.2, "effective_density_of_valence_states_at_300_K_per_cm3": 1.4e+20, "valence_top_at": "Γ", "distance_to_the_next_valence_band_eV": 0.0}, "ground_state": {"method": "r²SCAN", "program": "dft", "energy_above_hull_meV_per_atom": 77, "magnetic_order": "none"}, "run_times": {"this_property": ["r²SCAN single point with band energies, 6 runs (36 atoms, 24 k-points): from 12 s (bands at 36 k-points) to 68 s (bands at 320 k-points) on 16 vCPUs, summing to 4.0 min.", "BoltzTraP2, band interpolation and Boltzmann transport (36 atoms, 10 bands, 521 irreducible k-points): 19 s on 4 vCPUs (AMD EPYC).", "Together these used 66 vCPU-minutes."]}}